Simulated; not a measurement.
{"material": "Pb(001) on LaGaO₃(120) (orthorhombic perovskite structure)", "family": "metal films on oxides and halides", "design": {"metal": "Pb(001)", "substrate": "LaGaO3(120)"}, "interface": "Pb(001) on LaGaO₃(120) (orthorhombic perovskite structure)", "metal_structure": "fcc", "model": "A clean film on a clean face, at 0 K. It is strained to a common cell with at least six of its atoms to a layer, and never to a smaller one or a multiple of that, even where the two lattices match, so it usually meets the face at many different sites. The work of adhesion is the work to part them, or twice the metal's surface energy if that is less. The contact angle follows from it by the Young–Dupré equation.", "method": "r²SCAN+rVV10 with PAW at 450 eV, in the DFT code. The learned potential PET-MAD searched for the face's reconstruction and the film's placing, and DFT relaxed the lowest that it found, with the ceramic's lower half held and the film's outer layers rigid. There is no dipole correction. Each material's crystal and surface energy, and an insulator's band edges, were calculated once beforehand, and aren't among this design's timed runs.", "check_against_measurements": {"summary": "The work of adhesion was compared with published wetting, mostly read at second hand (Harding 1970, Ogino 1973, Li 1992, Gladkikh 2015, and others). Nearly all is of liquid drops, whose works were divided by 0.78, the median ratio of the liquids' measured tensions to the calculated surface energies. On 46 pairs, changes were 0.73 J/m² off, against 0.84 for predicting none, but changes of substrate alone were no better than predicting none, and Fe, Co and Ni on silica came out about 1 J/m² too low. So the least change is supported only for a change of metal. A single contact angle, fitted to all pairs, does better, at 0.60. Pairs that reacted in the laboratory were left out, though some are allowed here, such as Ti on MgO. The angle was not scored, and the height and the barrier are unchecked. Three pairs that were found later, on Y₂O₃ and BaTiO₃, were missed by 0.4 to 0.6 J/m², and leave those figures nearly as they are. Only 16 of the listed crystals were compared, so the rest are unchecked, as are films of Sb, Bi and compounds.", "properties": {"work of adhesion": {"bar": "missed, with an error in a change of 0.73 J/m² where at most 0.45 was allowed, and 73% of signs right where 80% were needed", "least_change_taken_as_resolved": "0.8 J/m²"}}, "failed": {"a work of adhesion's change between two substrates": "an error in a change of 0.68 J/m², against a bar of 0.45 and 0.60 for predicting no change"}}, "work_of_adhesion_J_per_m2": 0.49, "work_to_part_J_per_m2": 0.49, "work_to_part_before_sides_relax_J_per_m2": 0.58, "work_to_part_by_PET_MAD_J_per_m2": 0.29, "given_back_as_sides_relax_J_per_m2": {"film": 0.05, "ceramic": 0.05}, "contact_angle_degrees": 88, "metal_surface_energy_J_per_m2": 0.47, "ceramic_surface_energy_mean_of_both_faces_J_per_m2": 1.56, "first_layer_above_highest_ceramic_atom_angstrom": 2.25, "first_layer_to_nearest_ceramic_atom": {"Pb–O": {"least_angstrom": 2.47, "mean_angstrom": 3.23, "film_atoms": 12, "film_atoms_near_the_least": 4, "near_means_within_angstrom": 0.35}, "Pb–La": {"least_angstrom": 3.46, "mean_angstrom": 3.94, "film_atoms": 12, "film_atoms_near_the_least": 6, "near_means_within_angstrom": 0.35}, "Pb–Ga": {"least_angstrom": 3.31, "mean_angstrom": 3.95, "film_atoms": 12, "film_atoms_near_the_least": 2, "near_means_within_angstrom": 0.35}}, "in_the_top_angstrom_of_a_cell_of_the_bare_face": "2 O and 1 La", "area_angstrom2": 147.9, "film_principal_strains": [0.0453, -0.039], "angle_as_laid_between_film_shortest_in_plane_bond_and_face_shortest_repeat_degrees": 19.2, "k_mesh": [3, 2, 1], "electron_barrier_with_HSE06_edges_eV": 2.12, "ceramic_HSE06_gap_on_its_mesh_eV": 5.53, "barrier_range_over_the_middle_atoms_eV": 0.34, "barrier_definition": "The bulk's HSE06 conduction edge, lined up on the electrostatic potential at the slab's middle atoms, less the slab's r²SCAN+rVV10 Fermi level. The range is the span of those atoms' line-ups. That span is between single sites of a thin, relaxed slab, and isn't the mean's error. In 173 test designs the innermost atoms alone moved the mean by at most about 0.25 eV.", "bulk_HSE06_and_r2SCAN_edges_seconds_on_16_CPUs": 175, "crystals": ["LaGaO₃ is indexed in Pnma, with a = 5.481 Å, b = 7.755 Å, c = 5.508 Å, as DFT relaxed it. It started from the Crystallography Open Database's entry 1526869, which PET-MAD relaxed first."], "structure_relaxed_by_PET_MAD": {"cell_angstrom": [[0.0, -11.015, 0.0], [13.428, -5.508, 0.0], [0.0, 0.0, 30.678]], "elements": ["O", "O", "O", "O", "La", "La", "O", "O", "Ga", "Ga", "Ga", "Ga", "O", "O", "La", "La", "O", "O", "O", "O", "O", "O", "O", "O", "La", "La", "O", "O", "Ga", "Ga", "Ga", "Ga", "O", "O", "La", "La", "O", "O", "O", "O", "O", "O", "O", "O", "La", "La", "O", "O", "Ga", "Ga", "Ga", "Ga", "O", "O", "La", "La", "O", "O", "O", "O", "O", "O", "O", "O", "La", "La", "O", "O", "Ga", "Ga", "Ga", "Ga", "O", "O", "La", "La", "O", "O", "O", "O", "O", "O", "O", "O", "La", "La", "O", "O", "Ga", "Ga", "Ga", "Ga", "O", "O", "La", "La", "O", "O", "O", "O", "O", "O", "O", "O", "La", "La", "O", "O", "Ga", "Ga", "Ga", "Ga", "O", "O", "La", "La", "O", "O", "O", "O", "Pb", "Pb", "Pb", "Pb", "Pb", "Pb", "Pb", "Pb", "Pb", "Pb", "Pb", "Pb", "Pb", "Pb", "Pb", "Pb", "Pb", "Pb", "Pb", "Pb", "Pb", "Pb", "Pb", "Pb", "Pb", "Pb", "Pb", "Pb", "Pb", "Pb", "Pb", "Pb", "Pb", "Pb", "Pb", "Pb", "Pb", "Pb", "Pb", "Pb", "Pb", "Pb", "Pb", "Pb", "Pb", "Pb", "Pb", "Pb"], "positions_angstrom": [[0.928, -10.467, 5.5], [0.928, -4.96, 5.5], [7.696, -6.348, 5.714], [7.696, -11.856, 5.714], [12.381, -11.078, 6.384], [12.381, -5.571, 6.384], [5.854, -8.69, 6.558], [5.854, -3.182, 6.558], [2.276, -11.017, 6.522], [2.276, -5.51, 6.522], [9.007, -10.996, 6.577], [9.007, -5.488, 6.577], [12.558, -7.869, 6.55], [12.558, -13.376, 6.55], [5.738, -5.466, 6.486], [5.738, -10.974, 6.486], [10.232, -9.651, 6.61], [10.232, -15.158, 6.61], [3.614, -6.738, 6.776], [3.614, -12.245, 6.776], [3.11, -9.562, 7.332], [3.11, -4.055, 7.332], [9.995, -6.82, 7.437], [9.995, -12.328, 7.437], [1.03, -8.344, 7.899], [1.03, -2.836, 7.899], [7.839, -10.518, 8.012], [7.839, -5.01, 8.012], [11.181, -8.312, 7.809], [11.181, -13.82, 7.809], [4.472, -8.256, 7.796], [4.472, -2.749, 7.796], [1.145, -5.961, 8.016], [1.145, -11.468, 8.016], [7.838, -8.142, 7.903], [7.838, -13.65, 7.903], [12.377, -9.79, 8.467], [12.377, -15.297, 8.467], [5.805, -6.91, 8.588], [5.805, -12.418, 8.588], [5.314, -9.747, 8.983], [5.314, -4.24, 8.983], [12.2, -6.974, 9.093], [12.2, -12.481, 9.093], [3.333, -10.997, 9.54], [3.333, -5.489, 9.54], [10.034, -8.672, 9.405], [10.034, -14.179, 9.405], [6.705, -10.996, 9.611], [6.705, -5.488, 9.611], [13.41, -11.033, 9.59], [13.41, -5.526, 9.59], [3.364, -7.87, 9.445], [3.364, -2.363, 9.445], [10.17, -5.545, 9.649], [10.17, -11.053, 9.649], [1.176, -9.518, 10.022], [1.176, -4.01, 10.022], [8.091, -6.764, 10.165], [8.091, -12.271, 10.165], [7.569, -9.527, 10.6], [7.585, -4.028, 10.595], [1.043, -6.786, 10.683], [1.046, -1.292, 10.659], [5.462, -8.309, 10.994], [5.472, -2.795, 11.003], [12.306, -10.629, 11.208], [12.331, -5.134, 11.234], [2.246, -8.27, 11.061], [2.251, -2.783, 11.072], [8.968, -8.247, 11.05], [8.966, -13.749, 11.052], [5.659, -5.912, 11.275], [5.63, -11.417, 11.256], [12.321, -8.238, 11.094], [12.311, -13.744, 11.101], [3.438, -9.72, 11.586], [3.485, -4.209, 11.592], [10.332, -6.985, 11.699], [10.322, -12.492, 11.682], [9.869, -9.655, 12.068], [9.905, -4.148, 12.077], [3.301, -7.028, 12.184], [3.29, -1.532, 12.191], [7.815, -10.908, 12.721], [7.85, -5.421, 12.675], [1.122, -8.682, 12.732], [1.136, -3.2, 12.715], [11.175, -10.986, 12.841], [11.193, -5.493, 12.888], [4.464, -11.078, 12.858], [4.503, -5.554, 12.866], [7.865, -7.802, 12.741], [7.879, -13.32, 12.73], [1.196, -5.624, 12.8], [1.181, -11.067, 12.709], [5.622, -9.551, 13.243], [5.712, -4.065, 13.295], [12.55, -6.819, 13.373], [12.473, -12.35, 13.315], [12.031, -9.516, 13.861], [12.086, -15.025, 13.917], [5.419, -6.89, 14.052], [5.424, -12.37, 14.028], [9.94, -8.219, 14.203], [9.992, -13.649, 14.174], [3.063, -10.646, 14.118], [3.124, -5.12, 14.133], [6.629, -8.249, 14.116], [6.652, -2.694, 14.135], [13.359, -8.3, 14.135], [13.362, -13.736, 14.181], [9.789, -5.912, 14.126], [9.787, -11.384, 14.104], [3.317, -8.348, 14.242], [3.317, -2.841, 14.281], [7.894, -9.172, 15.045], [7.947, -3.274, 15.25], [1.268, -7.362, 15.07], [1.224, -2.412, 15.324], [9.639, -16.981, 17.554], [8.235, -13.873, 17.571], [7.61, -10.353, 17.164], [6.065, -18.458, 17.583], [14.181, -18.904, 17.631], [12.841, -15.805, 17.594], [11.716, -12.592, 17.526], [10.778, -20.236, 17.623], [5.017, -15.26, 17.59], [17.454, -17.597, 17.638], [16.387, -14.411, 17.759], [14.892, -22.561, 17.13], [8.454, -19.356, 19.852], [7.271, -16.236, 19.918], [6.088, -13.006, 19.982], [5.224, -9.765, 19.944], [12.852, -21.283, 19.898], [11.743, -17.986, 20.02], [10.681, -14.8, 19.972], [9.664, -11.503, 19.909], [17.33, -23.063, 19.938], [16.355, -19.874, 19.961], [15.192, -16.59, 20.003], [13.976, -13.466, 19.857], [9.56, -17.084, 22.701], [8.441, -13.871, 22.701], [7.322, -10.658, 22.701], [6.203, -18.461, 22.701], [14.036, -18.92, 22.701], [12.917, -15.707, 22.701], [11.798, -12.494, 22.701], [10.679, -20.297, 22.701], [5.084, -15.248, 22.701], [17.393, -17.543, 22.701], [16.274, -14.33, 22.701], [15.155, -22.132, 22.701], [8.441, -19.379, 25.178], [7.322, -16.166, 25.178], [6.203, -12.953, 25.178], [5.084, -9.74, 25.178], [12.917, -21.215, 25.178], [11.798, -18.002, 25.178], [10.679, -14.789, 25.178], [9.56, -11.576, 25.178], [17.393, -23.05, 25.178], [16.274, -19.838, 25.178], [15.155, -16.625, 25.178], [14.036, -13.412, 25.178]]}, "structure_relaxed_by_DFT": {"cell_angstrom": [[0.0, -11.015, 0.0], [13.428, -5.508, 0.0], [0.0, 0.0, 30.678]], "elements": ["O", "O", "O", "O", "La", "La", "O", "O", "Ga", "Ga", "Ga", "Ga", "O", "O", "La", "La", "O", "O", "O", "O", "O", "O", "O", "O", "La", "La", "O", "O", "Ga", "Ga", "Ga", "Ga", "O", "O", "La", "La", "O", "O", "O", "O", "O", "O", "O", "O", "La", "La", "O", "O", "Ga", "Ga", "Ga", "Ga", "O", "O", "La", "La", "O", "O", "O", "O", "O", "O", "O", "O", "La", "La", "O", "O", "Ga", "Ga", "Ga", "Ga", "O", "O", "La", "La", "O", "O", "O", "O", "O", "O", "O", "O", "La", "La", "O", "O", "Ga", "Ga", "Ga", "Ga", "O", "O", "La", "La", "O", "O", "O", "O", "O", "O", "O", "O", "La", "La", "O", "O", "Ga", "Ga", "Ga", "Ga", "O", "O", "La", "La", "O", "O", "O", "O", "Pb", "Pb", "Pb", "Pb", "Pb", "Pb", "Pb", "Pb", "Pb", "Pb", "Pb", "Pb", "Pb", "Pb", "Pb", "Pb", "Pb", "Pb", "Pb", "Pb", "Pb", "Pb", "Pb", "Pb", "Pb", "Pb", "Pb", "Pb", "Pb", "Pb", "Pb", "Pb", "Pb", "Pb", "Pb", "Pb", "Pb", "Pb", "Pb", "Pb", "Pb", "Pb", "Pb", "Pb", "Pb", "Pb", "Pb", "Pb"], "positions_angstrom": [[0.928, -10.467, 5.5], [0.928, -4.96, 5.5], [7.696, -6.348, 5.714], [7.696, -11.856, 5.714], [12.381, -11.078, 6.384], [12.381, -5.571, 6.384], [5.854, -8.69, 6.558], [5.854, -3.182, 6.558], [2.276, -11.017, 6.522], [2.276, -5.51, 6.522], [9.007, -10.996, 6.577], [9.007, -5.488, 6.577], [12.558, -7.869, 6.55], [12.558, -13.376, 6.55], [5.738, -5.466, 6.486], [5.738, -10.974, 6.486], [10.232, -9.651, 6.61], [10.232, -15.158, 6.61], [3.614, -6.738, 6.776], [3.614, -12.245, 6.776], [3.11, -9.562, 7.332], [3.11, -4.055, 7.332], [9.995, -6.82, 7.437], [9.995, -12.328, 7.437], [1.03, -8.344, 7.899], [1.03, -2.836, 7.899], [7.839, -10.518, 8.012], [7.839, -5.01, 8.012], [11.181, -8.312, 7.809], [11.181, -13.82, 7.809], [4.472, -8.256, 7.796], [4.472, -2.749, 7.796], [1.145, -5.961, 8.016], [1.145, -11.468, 8.016], [7.838, -8.142, 7.903], [7.838, -13.65, 7.903], [12.377, -9.79, 8.467], [12.377, -15.297, 8.467], [5.805, -6.91, 8.588], [5.805, -12.418, 8.588], [5.314, -9.747, 8.983], [5.314, -4.24, 8.983], [12.2, -6.974, 9.093], [12.2, -12.481, 9.093], [3.333, -10.997, 9.54], [3.333, -5.489, 9.54], [10.034, -8.672, 9.405], [10.034, -14.179, 9.405], [6.705, -10.996, 9.611], [6.705, -5.488, 9.611], [13.41, -11.033, 9.59], [13.41, -5.526, 9.59], [3.364, -7.87, 9.445], [3.364, -2.363, 9.445], [10.17, -5.545, 9.649], [10.17, -11.053, 9.649], [1.176, -9.518, 10.022], [1.176, -4.01, 10.022], [8.091, -6.764, 10.165], [8.091, -12.271, 10.165], [7.575, -9.524, 10.59], [7.581, -4.028, 10.591], [1.042, -6.793, 10.67], [1.058, -1.269, 10.678], [5.49, -8.282, 11.011], [5.494, -2.782, 10.999], [12.298, -10.632, 11.184], [12.301, -5.126, 11.191], [2.244, -8.285, 11.065], [2.248, -2.776, 11.073], [8.96, -8.233, 11.058], [8.958, -13.749, 11.056], [5.626, -5.903, 11.22], [5.625, -11.413, 11.234], [12.332, -8.252, 11.099], [12.333, -13.76, 11.112], [3.466, -9.716, 11.555], [3.469, -4.215, 11.549], [10.341, -6.984, 11.657], [10.337, -12.494, 11.648], [9.89, -9.656, 12.059], [9.888, -4.153, 12.078], [3.293, -7.016, 12.155], [3.31, -1.532, 12.192], [7.82, -10.896, 12.751], [7.819, -5.384, 12.79], [1.125, -8.725, 12.711], [1.112, -3.231, 12.663], [11.187, -11.013, 12.825], [11.192, -5.503, 12.838], [4.488, -11.053, 12.828], [4.48, -5.53, 12.804], [7.876, -7.772, 12.732], [7.858, -13.268, 12.681], [1.187, -5.625, 12.799], [1.195, -11.11, 12.814], [5.64, -9.529, 13.221], [5.639, -4.013, 13.198], [12.508, -6.853, 13.296], [12.489, -12.37, 13.276], [12.091, -9.539, 13.837], [12.108, -15.037, 13.85], [5.47, -6.852, 13.927], [5.493, -12.347, 14.012], [9.991, -8.229, 14.15], [10.001, -13.704, 14.15], [3.127, -10.603, 14.101], [3.13, -5.098, 14.108], [6.654, -8.243, 14.133], [6.664, -2.729, 14.093], [13.383, -8.274, 14.106], [13.379, -13.74, 14.179], [9.836, -5.94, 14.114], [9.819, -11.434, 14.087], [3.357, -8.314, 14.204], [3.366, -2.825, 14.255], [7.949, -9.286, 14.906], [7.956, -3.712, 14.896], [1.306, -7.312, 14.977], [1.299, -1.997, 15.045], [9.617, -17.039, 17.243], [8.399, -13.881, 17.388], [7.537, -10.534, 16.992], [6.058, -18.555, 17.311], [14.022, -18.974, 17.373], [12.869, -15.788, 17.268], [11.727, -12.562, 17.313], [10.863, -20.294, 17.444], [5.14, -15.219, 17.288], [17.699, -17.48, 17.313], [16.252, -14.51, 17.554], [14.952, -22.362, 17.038], [8.404, -19.417, 19.523], [7.288, -16.236, 19.565], [6.222, -12.989, 19.693], [5.131, -9.79, 19.694], [12.924, -21.274, 19.732], [11.712, -18.019, 19.721], [10.731, -14.819, 19.656], [9.601, -11.593, 19.68], [17.356, -23.063, 19.562], [16.356, -19.852, 19.542], [15.141, -16.726, 19.646], [13.978, -13.456, 19.593], [9.562, -17.12, 22.272], [8.443, -13.908, 22.272], [7.324, -10.695, 22.272], [6.205, -18.497, 22.272], [14.038, -18.956, 22.272], [12.919, -15.743, 22.272], [11.8, -12.531, 22.272], [10.681, -20.333, 22.272], [5.086, -15.284, 22.272], [17.395, -17.579, 22.272], [16.276, -14.366, 22.272], [15.157, -22.169, 22.272], [8.443, -19.415, 24.748], [7.324, -16.202, 24.748], [6.205, -12.99, 24.748], [5.086, -9.777, 24.748], [12.919, -21.251, 24.748], [11.8, -18.038, 24.748], [10.681, -14.826, 24.748], [9.562, -11.613, 24.748], [17.395, -23.087, 24.748], [16.276, -19.874, 24.748], [15.157, -16.661, 24.748], [14.038, -13.449, 24.748]]}, "run_times": ["search of a film's placings with PET-MAD (168 atoms): 130 s on 16 vCPUs (AMD EPYC).", "r²SCAN+rVV10 relaxation of a slab, 5 runs (48 to 168 atoms): 50 to 1,772 s each on 16 vCPUs (AMD EPYC, Intel Xeon).", "r²SCAN+rVV10 levels of a slab (168 atoms): 207 s on 16 vCPUs (AMD EPYC)."]}